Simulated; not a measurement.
{"formula": "Cs2AgHCl6", "space_group": "P4_2/mnm", "property": "orbital make-up of the electronic states", "method": {"name": "r²SCAN+rVV10, with Löwdin's projections of the states", "program": "our DFT code", "known_error": "In our tests on 61 crystals, our DFT code and VASP agreed within 0.05 eV on a centre and 1 point on a share nine times in ten, but another choice of orbitals often changes a share by 10 to 60% of itself, and typically moves a centre by 0.1 eV, or by 0.3 for an early metal's d and 0.7 for a metal's p."}, "notes": ["Our DFT code projects the states on free atoms' orbitals, made orthogonal by Löwdin's method, and our own script averages over energy, so counts and shares are approximate.", "A shell's centre is the mean energy of the middle 80% of its filled states, over all its element's atoms, and its marks are the means around their 10% and 90% points. Its count includes its share of the bonds, so a formally empty shell has one too.", "Energies are from the valence-band top, and states are counted down to −12 eV, or −17 for Cs 5p and Cl 3p. A shell may have gaps between its marks, so its centre is a mean and needn't be a level. Weight in a distant band can pull a mark far out, and the centre too.", "The shares of the highest filled and the lowest empty state are means over any states that are degenerate with them. Those within 0.3 eV can differ, since a flatter band nearby can outweigh that state.", "The rest of the states lies in shells that aren't named, such as most elements' outer s, or in no orbital, as between the atoms. Most metals' empty p shells aren't projected on, so their neighbours' counts and shares take in part of that weight.", "The empty d shell of Cs isn't projected on, so the other atoms' shares take in part of that weight.", "These states are calculated without spin–orbit coupling, which would split Cs 5p.", "The remaining notes are on the crystal's structure and ground state.", "The gap of a halide in r²SCAN+rVV10 is typically 25 to 35% too narrow, by our tests."], "structure": {"cell": {"a": 7.221, "c": 10.633}, "sites": [["Cs", "4d", 0, 0.5, 0.25], ["Ag", "2a", 0, 0, 0], ["H", "2b", 0, 0, 0.5], ["Cl", "4e", 0, 0, 0.2174], ["Cl", "4f", 0.2243, 0.2243, 0], ["Cl", "4g", 0.3449, 0.6551, 0]], "relaxed_in": "r²SCAN+rVV10", "starting_structure": "a calculated one from the Alexandria database"}, "values": {"filled_shells": {"Cs 5p": {"electrons_per_atom": 6.0, "centre_eV": -6.11, "lower_mark_eV": -6.2, "upper_mark_eV": -5.8}, "Ag 4d": {"electrons_per_atom": 9.3, "centre_eV": -4.13, "lower_mark_eV": -5.3, "upper_mark_eV": -1.7}, "H 1s": {"electrons_per_atom": 0.5, "centre_eV": -4.65, "lower_mark_eV": -5.1, "upper_mark_eV": -4.0}, "Cl 3p": {"electrons_per_atom": 5.5, "centre_eV": -1.45, "lower_mark_eV": -4.1, "upper_mark_eV": -0.3}}, "shares_within_0.3_eV_of_the_valence_band_top_percent": {"Cl 3p": 98, "Ag 4d": 2, "the rest": 1}, "shares_within_0.3_eV_of_the_conduction_band_bottom_percent": {"Cl 3p": 73, "Ag 4d": 25, "the rest": 2}, "shares_of_the_highest_filled_state_percent": {"Cl 3p": 96, "Ag 4d": 3}, "shares_of_the_lowest_empty_state_percent": {"Cl 3p": 70, "Ag 4d": 27, "the rest": 3}}, "ground_state": {"method": "r²SCAN+rVV10", "program": "our DFT code", "energy_above_hull_meV_per_atom": 32, "magnetic_order": "none"}, "notes_on_the_results": {"notes": ["The highest energy at which Cs 5p holds most of the states is −5.96 eV, and the next band begins 0.35 eV above that.", "The remaining notes are on the crystal's structure and ground state.", "The crystal's relaxation began in space group P2_1/c with 20 atoms in the primitive cell, and ended within 0.03 Å of the higher symmetry of space group P4_2/mnm."]}, "run_times": {"this_property": ["Our DFT code, r²SCAN+rVV10 single point with density of states (20 atoms, 48 k-points, 384-point k-mesh for the density of states): 1.7 min on 16 vCPUs (Intel Xeon)."]}}